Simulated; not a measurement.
{"material": "amorphous Si₉₃N₇ at 2.479 g/cm³", "nominal_atomic_percent": {"N": 7.0, "Si": 93.0}, "how_its_cells_were_made": "Learned potentials (NEPs) cooled 6 melts of about 101 atoms (starting temperature 2000 to 2200 K) at 3.5 to 60 K/ps, at the stated density. Of several coolings of each, the amorphous one of lowest energy was annealed by the learned potential PET-MAD. The amorphous ones were 6 from NEP89. VASP, in r²SCAN+rVV10 without spin, then relaxed each glass's atoms at 0 K. Springs hindered gas molecules from forming while it was hot. The density is an input. So fast a quench leaves far more dangling bonds than a real film has, and the composition may really crystallise or unmix.", "cell": "Number 2 of 6. One cell's values scatter about the glass's.", "atoms_in_the_cell": {"N": 6, "Si": 92}, "structure": {"method": "A learned potential's quench, last relaxed in r²SCAN+rVV10 by our DFT code.", "cubic_cell_side_angstrom": 12.135, "positions_angstrom": {"N": [[0.14, 8.62, 2.24], [1.01, 7.94, 11.57], [5.45, 1.65, 7.27], [7.37, 1.1, 9.17], [2.98, 8.92, 1.54], [7.28, 3.66, 8.19]], "Si": [[8.04, 8.83, 7.1], [9.01, 3.64, 8.59], [5.59, 11.66, 2.4], [4.33, 5.18, 6.82], [10.17, 2.1, 7.22], [2.38, 1.13, 6.5], [4.38, 0.85, 0.89], [2.09, 8.14, 7.52], [9.11, 10.27, 11.05], [0.28, 10.6, 5.52], [8.88, 11.56, 4.37], [5.72, 7.04, 11.1], [0.65, 6.5, 10.62], [2.69, 8.17, 12.08], [4.5, 3.09, 10.04], [4.18, 0.51, 7.72], [6.37, 8.69, 3.23], [2.13, 6.85, 4.21], [10.24, 9.09, 7.9], [11.65, 10.25, 1.94], [6.61, 4.71, 6.95], [6.34, 1.55, 5.77], [9.17, 4.02, 4.55], [1.61, 5.03, 2.96], [3.21, 1.12, 9.79], [1.79, 8.69, 2.82], [11.65, 5.12, 1.92], [6.82, 3.58, 4.83], [7.98, 0.0, 2.31], [6.28, 6.5, 3.81], [4.98, 10.69, 6.73], [8.32, 5.08, 11.98], [1.57, 9.93, 8.91], [1.77, 1.76, 3.17], [2.75, 2.5, 1.2], [1.05, 2.05, 9.63], [9.8, 5.76, 8.2], [11.46, 0.78, 8.66], [6.11, 9.03, 0.09], [1.22, 3.48, 4.64], [4.64, 9.51, 1.82], [2.98, 0.28, 4.44], [9.37, 10.55, 1.19], [0.87, 11.73, 7.45], [11.2, 3.56, 5.72], [5.76, 2.25, 11.8], [9.75, 8.04, 4.21], [3.58, 4.6, 1.77], [6.24, 2.34, 8.64], [0.71, 6.98, 6.1], [6.81, 10.64, 10.7], [6.92, 3.69, 1.07], [11.26, 8.62, 5.86], [5.7, 4.49, 2.87], [0.9, 2.71, 11.85], [3.77, 6.05, 12.0], [0.2, 9.33, 10.79], [9.28, 7.0, 0.87], [3.4, 9.73, 10.42], [9.48, 1.48, 11.7], [4.96, 8.36, 9.35], [0.73, 11.17, 0.1], [11.66, 1.35, 2.71], [7.76, 6.45, 10.17], [9.4, 8.01, 10.94], [7.97, 9.48, 4.81], [8.58, 2.17, 1.58], [3.6, 6.69, 8.43], [8.47, 6.21, 4.68], [7.91, 8.75, 1.51], [11.04, 7.37, 2.4], [6.49, 9.95, 8.38], [8.04, 6.53, 6.94], [7.37, 0.79, 10.89], [10.96, 7.43, 9.41], [3.06, 11.72, 11.59], [2.59, 3.51, 6.54], [10.08, 11.11, 9.13], [11.61, 0.97, 0.38], [8.09, 11.96, 8.22], [3.64, 8.97, 5.98], [10.31, 3.28, 2.69], [11.15, 11.55, 3.85], [4.33, 6.82, 5.13], [1.35, 4.04, 8.46], [8.5, 0.81, 6.17], [2.65, 5.32, 10.03], [11.74, 4.66, 11.72], [5.25, 11.99, 4.68], [9.75, 3.61, 10.85], [11.85, 5.19, 7.22], [2.3, 10.21, 4.48]]}}, "density": {"method": "It's an input.", "g_per_cm3": 2.48}, "pressure": {"method": "The static pressure at that density, in r²SCAN+rVV10 by our DFT code.", "known_error": "It was within 1.5 GPa of VASP's in 19 films. It depends on the quench, and isn't a prediction of a deposited film's stress.", "gpa": 2.8}, "thermal_conductivity": {"method": "Calculated by the harmonic theory of Allen and Feldman, in r²SCAN+rVV10 without spin, by our plane-wave PAW DFT code. That relaxed the cell's atoms again at its volume, to 0.003 eV/Å, and found its force constants by perturbation theory, at 500 eV and the k-point (¼, ¼, ¼). They were interpolated to 4×4×4 wavevectors. The long-ranged forces of the Born charges are left out in this cell, where the filled and empty levels at that k-point, which may be a defect's, lie within 0.5 eV, and the levels there are smeared by 0.05 eV. A mode's diffusivity sums its couplings to the others by the heat flux, and we gave that sum's delta function a Gaussian's standard deviation of 1.2 meV, which is four spacings of the lower half of the modes. The modes have Bose–Einstein statistics, and the structure is frozen at every temperature. Anharmonicity, the long free paths of sound waves, any electrons' heat and a film's interfaces are left out.", "known_error": "It failed its check, and can read far too low. For 17 films of silicon nitride, silicon and carbon at room temperature, it gave a median 0.7 of the measured value, and 0.4 to 1.0 for eight in ten. It told them apart no better than one constant does. Hydrogenated silicon came out at a third of the measured value, and a bulk diamond-like carbon at under a tenth. Three carbon films read 0.8 to 1.5 at room temperature, and 0.4 to 0.9 at 100 K.", "cautions": ["Some of these results are doubtful; see the notes after them."], "at_300_k_w_per_m_k": 0.788, "along_x_y_and_z_at_300_k_w_per_m_k": [0.809, 0.817, 0.737], "by_temperature_w_per_m_k": {"100 K": 0.452, "150 K": 0.608, "200 K": 0.699, "250 K": 0.753, "300 K": 0.788, "400 K": 0.825, "500 K": 0.844, "600 K": 0.855}, "notes_on_the_results": {"cautions": ["In this cell, halving or doubling the Gaussian changes the value at 100 K by 12%."]}}, "run_times": ["r²SCAN+rVV10 relaxation, perturbation theory and Allen–Feldman sums in our DFT code (98 atoms): 595 s on 16 vCPUs (AMD EPYC)."]}